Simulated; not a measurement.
{"formula": "TlCuSe", "space_group": "P4/nmm", "property": "lattice thermal conductivity", "of": {"temperature_K": 300}, "method": {"name": "the phonons' Boltzmann equation with three-phonon, four-phonon and isotope scattering but none by electrons, and wave-like tunnelling between branches, on forces from r²SCAN+rVV10", "program": "The DFT code, phono3py 4.13 and FourPhonon 1.3, with our own scripts for the force constants", "known_error": "In our tests near 300 K, some in PBEsol, crystals that were too anharmonic for this method or had imaginary modes came out at 0.3 to 4 times the measured value."}, "notes": ["The crystal is taken as perfectly ordered, and any mixing of its elements on one kind of site, as in a solid solution, would usually lower the conductivity, and greatly if their masses differ widely.", "As calculated, the crystal has no gap, or one of under 0.1 eV. Heat that electrons carry, which is most of a good metal's, is left out, and so is their scattering of phonons.", "Wavevectors q are in the reciprocal axes of the conventional cell.", "The vibrations are calculated without spin–orbit coupling, which can shift them with such heavy atoms.", "The remaining notes are on the crystal's structure and ground state.", "r²SCAN+rVV10 puts Cu's and Ag's filled d levels too high, so such a compound's gap is typically 0.6 to 1.1 eV too narrow, and can close."], "caution": "Some of these results are doubtful; see the notes after them.", "structure": {"origin_choice": 2, "cell": {"a": 4.008, "c": 8.336}, "sites": [["Tl", "2c", 0.25, 0.25, 0.3475], ["Cu", "2a", 0.75, 0.25, 0], ["Se", "2c", 0.25, 0.25, 0.8201]], "relaxed_in": "r²SCAN+rVV10", "starting_structure": "a calculated one from the Open Quantum Materials Database"}, "values": {"conductivity_W_per_m_K": null}, "ground_state": {"method": "r²SCAN+rVV10", "program": "dft", "energy_above_hull_meV_per_atom": 26, "magnetic_order": "none"}, "notes_on_the_results": {"notes": ["The conductivity isn't settled, since in displacements as large as thermal motion's at 300 K the cubic forces are 33.2% of the harmonic ones, and we trust force constants of the lattice at rest only up to 30%. The fitted force constants give no imaginary phonon.", "Its phonons' widths are on average 67.6% of their frequencies, counting none as over 100%, where we trust this perturbation theory only up to 8%. Without four-phonon scattering, whose calculated rates are unsure once they are so high, the mean width would be 40.6%. Much of the heat would pass by tunnelling between modes, which this method overestimates in a crystal of weakly bound layers, chains or molecules. The solution itself came to 0.24 W/(m K), as a mean over directions. That and the figures below may be far off, and count as no values. In our tests, crystals that were too anharmonic mostly came out at 0.4 to 0.9 times their measured conductivities, but CuI at 4 times. The force constants were fitted to the forces in 108 randomly displaced supercells, without the long-range forces of Born charges, for which the crystal's gap in r²SCAN+rVV10 is too narrow.", "By direction, the solution came to 0.25 W/(m K) in the plane of a and b, and 0.22 along c. The lowest isn't settled, since much of it is tunnelling between modes, which this method overestimates across weakly bound layers or chains.", "The heat capacity is 1.82 MJ/(m³ K). In displacements as large as classical thermal motion's, the cubic forces are 33% of the harmonic ones. The strongest bonds set that figure, which says little of a loosely held atom. Over all the modes, most of which carry little heat, the phonons' widths are on average 67.6% of their frequencies, and would be 40.6% without four-phonon scattering. Four-phonon collisions make 54% of the scattering of those that carry the heat.", "Half of the heat is carried by phonons below 41 cm⁻¹, and nine tenths below 148, in a spectrum that reaches 177 and whose widest gap runs from 96 to 108. Half is carried by free paths of over 0.14 nm, in modes that hold 9.6% of the heat capacity. Half is carried by phonons that are faster than 0.88 km/s, and half by those that live longer than 0.18 ps. These medians follow whichever modes still carry the heat, so more scattering can raise them.", "By frequency, in steps of 20 cm⁻¹ from zero, the shares of the heat are 29, 19, 17, 7, 1, 2, 10 and 11%, with 4% above 160. By branch, counted from the lowest at each wavevector, the first 6 carry 8, 18, 14, 7, 7 and 5%, and the other 12 together 41%.", "These are the 8 modes with the largest shares of the heat on this mesh of 2,023 wavevectors, each with its number of equivalent wavevectors, its frequency, speed and lifetime, and their joint share: branch 3 at q = (1/17, 0, 0), ×4, 13 cm⁻¹, 2.5 km/s, 3.3 ps, 6.3%; branch 2 at q = (1/17, 1/17, 1/7), ×8, 12 cm⁻¹, 1.4 km/s, 2.6 ps, 2.7%; branch 2 at q = (2/17, 1/17, 1/7), ×16, 16 cm⁻¹, 1.4 km/s, 1.1 ps, 1.7%; branch 2 at q = (1/17, 0, 0), ×4, 6 cm⁻¹, 1.1 km/s, 3.2 ps, 1.3%; branch 2 at q = (1/17, 1/17, 0), ×4, 11 cm⁻¹, 1.5 km/s, 1.8 ps, 1.1%; branch 3 at q = (0, 0, 1/7), ×2, 12 cm⁻¹, 2.1 km/s, 1.4 ps, 1.1%; branch 3 at q = (1/17, 0, 1/7), ×8, 16 cm⁻¹, 2.1 km/s, 0.38 ps, 1.0%; branch 2 at q = (1/17, 0, 1/7), ×8, 8 cm⁻¹, 1.0 km/s, 1.6 ps, 1.0%. The modes nearest Γ also stand for the longer waves that the mesh misses, so their shares, and those of the lowest frequencies, depend on the mesh. The four-phonon rates are sampled at random, so the lifetime and share of a mode that is scattered mostly that way can be far off.", "It would be 40% higher without four-phonon scattering, the same with one isotope of each element, and the same by relaxation times. Tunnelling between modes gives 86% of it, or 0.21 W/(m K), which is left out of the shares of the heat above. In grains of 100 nm, whose walls scatter every phonon, it is 0.24 W/(m K), or 100% as much. That includes 0.21 W/(m K) of tunnelling, which was calculated again with the walls' scattering added to the modes' widths. Of the heat in those grains, tunnelling aside, half is carried below 42 cm⁻¹ and nine tenths below 149, and the lowest three branches carry 39%. Tunnelling isn't calculated again for the mean values without four-phonon scattering and with one isotope of each element, but is held at 0.21 W/(m K).", "By the fitted force constants, the lowest optical mode at Γ is 22 cm⁻¹, moving the atoms mostly perpendicular to c, with 60% of its kinetic energy on Tl, 22% on Cu and 18% on Se; and the lowest mode of the waves that double the cell, at Z, is 14 cm⁻¹, moving the atoms mostly perpendicular to c, with 49% of its kinetic energy on Tl, 27% on Se and 24% on Cu. Under 40 cm⁻¹ the fit can be off by tens of cm⁻¹, and can hide a weak instability. A mode can be low because its atoms are heavy, so these shares needn't show which atom is held most loosely.", "At 300 K its phonons are strongly damped. Heat then also shifts their frequencies, which is left out, and can change the value by a third or more.", "A separate calculation of its harmonic spectrum, by frozen waves, found no imaginary mode at its own wavevectors.", "The remaining notes are on the crystal's structure and ground state.", "Another structure of this formula, one built by analogy with a form of TlAgSe, in space group Pnma, lies 11 meV per atom below the crystal.", "Spin–orbit coupling takes the ground state's density of states at the Fermi level from 0.00 to 0.03 per eV per atom."]}, "run_times": {"this_property": ["Drawing of randomly displaced supercells: 1 s on 4 vCPUs (AMD EPYC).", "r²SCAN+rVV10 single point, 112 runs: from 8 s (24 atoms, 3×3×3 k-mesh) to 45 s (30 atoms, 4×4×4 k-mesh) on 16 vCPUs, summing to 34 min.", "phono3py and FourPhonon, phonon Boltzmann transport with three-phonon scattering and randomly sampled four-phonon processes, after a fit of force constants to given forces (6 atoms, 2,023 three-phonon q-points): 3.5 min on 16 vCPUs (AMD EPYC).", "Together these used 10 vCPU-hours."]}}